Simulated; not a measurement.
{"formula": "Ce2AtBr5", "space_group": "Pm", "property": "Bader charges", "method": {"name": "r²SCAN+U (U = 1 eV on Ce), with Bader's analysis of the density", "program": "our DFT code", "known_error": "In our tests on over 100 crystals, our DFT code's and VASP's mean charges of an element differed by 0.01 e in the median, and by about 0.3 e at most, in perchlorates, where our DFT code's match a calculation with all the electrons."}, "notes": ["Sites are numbered by element in the order of the structure's list, and are given only where an element's atoms differ by 0.05 e or more.", "A Bader charge is not an oxidation state: in a salt it's usually smaller, and in an alloy it also counts how the atoms share the space.", "Our own script averages the atoms' charges, and gives any maximum of the density on a bond between two like atoms of a non-metal or metalloid to those atoms.", "The values leave out spin–orbit coupling.", "The remaining notes are on the crystal's structure and ground state.", "Nearly all the compounds of At from which the hull is built are copies of like elements' compounds, so a missing competing phase is likelier than usual.", "Spin–orbit coupling, left out unless a result names it, is strong in At. In our r²SCAN tests it raised four astatides' formation energies by 0.2 eV per At atom, lowered KAtF₄'s by as much, and narrowed the astatides' gaps by up to 0.9 eV.", "In our tests on UO₂, CeO₂ and CeF₃, the gap in r²SCAN+U was about 1 to 3 eV too narrow (against the measured gaps in Chen and Kaltsoyannis, J. Phys. Chem. C 126, 11426, 2022; Lukens et al., Chemical Science, 2023; and Itoh et al., Journal of Luminescence, 2009).", "With spin–orbit coupling a gap in r²SCAN+U is usually too narrow, so it needn't be nearer the real one than the gap without.", "r²SCAN+U can choose the wrong magnetic order, or give one to a crystal that really has none."], "caution": "The crystal's structure or ground state is in some doubt; see the notes after the results.", "structure": {"cell": {"a": 8.249, "b": 4.288, "c": 8.563, "beta": 111.49}, "sites": [["Ce", "1a", 0, 0, 0], ["Ce", "1b", 0.3988, 0.5, 0.7233], ["At", "1a", 0.4298, 0, 0.4415], ["Br", "1a", 0.1204, 0, 0.6718], ["Br", "1a", 0.5991, 0, 0.9664], ["Br", "1b", 0.2754, 0.5, 0.0321], ["Br", "1b", 0.8008, 0.5, 0.7523], ["Br", "1b", 0.9634, 0.5, 0.2275]], "relaxed_in": "r²SCAN+U (U = 1 eV on Ce)", "starting_structure": "a guess, made by putting other elements into another crystal's structure, with its cell estimated from like compounds, by learned potentials and a fit to DFT's volumes"}, "values": {"mean_charges_e": {"Ce": 1.97, "At": -0.54, "Br": -0.68}, "charges_of_unlike_sites_e": {"Ce1": 2.0, "Ce2": 1.93}, "mean_basin_volumes_Å3": {"Ce": 20.9, "At": 50.2, "Br": 35.0}}, "ground_state": {"method": "r²SCAN+U", "program": "our DFT code", "energy_above_hull_meV_per_atom": 9, "magnetic_order": "ferromagnetic", "kind_of_order_is_decided_in_this_method": false}, "notes_on_the_results": {"notes": ["The basins leave out 5% of the cell, where the density is under 0.001 electrons per bohr³.", "The remaining notes are on the crystal's structure and ground state.", "The crystal's relaxation moved far from the starting structure.", "The magnetic order is undecided, since the lowest states are too close to rank with confidence.", "The gap depends on the order: in r²SCAN+U and on the same k-points, another state, with opposed spins and no net moment, has a gap that is 0.13 eV wider."]}, "run_times": {"this_property": ["Our DFT code, r²SCAN+U single point with Bader charges (8 atoms, 216 k-points, spin-polarised): 1.7 min on 16 vCPUs (AMD EPYC)."]}}